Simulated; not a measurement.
{"material": "amorphous ScTaO₄ on monolayer MoS₂", "family": "amorphous insulators on monolayer channels", "design": {"channel": "MoS2", "host": "Ta", "guest": "Sc", "share": 0.5, "nitrogen": 0}, "what": "one periodic stack of amorphous ScTaO₄ and monolayer MoS₂, with two interfaces", "formula": "Mo12Sc19Ta19H8O80S24", "method": "A stack is periodic, with one perfect trigonal prismatic sheet of 12 formula units between the two faces of a film of the insulator. The film was melted and quenched alone by the learned potential PET-MAD, with every mass set to 25 u, and four hydrogens on each face, which extra anions balance (two H₂O in an oxide). Restraints kept it within 21 Å, the anions apart, and each hydrogen on an anion near its face. That potential, with D3's dispersion, laid the sheet on the film and set the stack's height. Then r²SCAN+rVV10 relaxed its atoms for up to about eight steps at Γ, and r²SCAN at one other k-point lined up the sheet and the film's middle by the potentials at their atoms. The insulator's edges are medians over 6 cells of the glass alone, which PET-MAD quenched and r²SCAN relaxed. They are from PBE0 with 1/ε∞ of exact exchange, in one snapshot of PET-MAD's zero-point and 300 K vibrations. The sheet is cut from the 2H crystal, as r²SCAN+rVV10 relaxes that. Its edges are the free sheet's in HSE06, each moved as spin–orbit coupling moves r²SCAN's. The code is our DFT code, but for the crystal, the spin–orbit shifts and the glass's ε∞, which are VASP's.", "check_against_measurements": {"summary": "This method failed its check, against 20 barriers for holes by photoemission on MoS₂ and WS₂ of one or more layers. A change of insulator was 1.31 eV off (root mean square), where 0.5 was allowed and predicting no change gives 1.28. The values were 1.0 eV off, and the worst, one each of TiO₂ and ZnO, 2.5 eV. Three changes of channel on silica were 0.95 eV off, against 0.57. Six conduction edges by internal photoemission were from 0.4 eV too low to 1.4 eV too high. These figures are from before hydrogen was tethered to the anions in the melt. The channel's gap, which the barrier for electrons subtracts, is unchecked, as are the density, the permittivity and the bonds.", "properties": {}}, "caveats": ["The barriers rest on the dipoles of the film's faces, which the potential and the assumed amount of hydrogen set, and the standard errors leave that out. The potential feels no long-range field, and nothing keeps a film unpolarised. So a stack's barriers are for the film's middle, between faces whose own can differ by 2 eV. An insulator that is grown on a sheet may meet it quite differently, and its screening of the sheet's gap isn't included.", "A stack has a gap if r²SCAN gives it over 0.3 eV at its one k-point. The others are averaged in, and the mean is unsound if they are the majority.", "By our own rule, a cell is partly crystallised if its cations' strongest Bragg peak is over half a perfect crystal's. Glassy ones have 0.15 to 0.4 of it, and some lie between.", "The hybrid's gaps of these glasses can miss those of real films by about 2 eV either way. Silica's is 9.9 eV against a measured 8.9 (Afanas'ev and Stesmans, 2000).", "The quick quench leaves defects in some films, such as molecules of water, or silicon with under four anions."], "this_stack": {"electron_barrier_ev": 1.895, "hole_barrier_ev": 1.766, "r2scan_gap_at_one_k_point_ev": 2.135}, "mean_of_all_stacks": {"electron_barrier_ev": 1.672, "hole_barrier_ev": 1.987, "percent_with_a_gap": 100.0}, "partly_crystallised": false, "strongest_bragg_peak_of_the_cations": 0.205, "closest_pair_across_without_hydrogen": {"atoms": "S–O", "angstrom": 3.0}, "hydrogens_on_no_anion": 0, "quench_ps": 13.8, "structure_from_learned_potential": {"lattice_angstrom": [[11.0, 0.0, 0.0], [-5.5, 9.526, 0.0], [0.0, 0.0, 25.396]], "sites_fractional": [["Mo", 0.1688, 0.6822, 0.0488], ["S", 0.837, 0.3516, 0.9879], ["S", 0.8346, 0.3478, 0.1098], ["Mo", 0.3341, 0.0155, 0.048], ["S", 0.0034, 0.6836, 0.9885], ["S", 0.0028, 0.6835, 0.1104], ["Mo", 0.168, 0.1819, 0.048], ["S", 0.8354, 0.8478, 0.987], ["S", 0.8341, 0.8497, 0.1094], ["Mo", 0.3347, 0.515, 0.0478], ["S", 0.0019, 0.1831, 0.9867], ["S", 0.001, 0.1817, 0.1091], ["Mo", 0.5004, 0.848, 0.047], ["S", 0.1677, 0.5158, 0.987], ["S", 0.1689, 0.5154, 0.1095], ["Mo", 0.5, 0.3478, 0.0483], ["S", 0.1673, 0.0151, 0.987], ["S", 0.1689, 0.0167, 0.1095], ["Mo", 0.6677, 0.6826, 0.0484], ["S", 0.3344, 0.3481, 0.9868], ["S", 0.3341, 0.3488, 0.1093], ["Mo", 0.8347, 0.0154, 0.0474], ["S", 0.5017, 0.6811, 0.9864], ["S", 0.5006, 0.6826, 0.1089], ["Mo", 0.6676, 0.1827, 0.0475], ["S", 0.333, 0.8483, 0.9867], ["S", 0.3357, 0.8497, 0.1092], ["Mo", 0.8358, 0.5163, 0.0494], ["S", 0.5004, 0.1822, 0.9866], ["S", 0.501, 0.1819, 0.1092], ["Mo", 0.0021, 0.8495, 0.0489], ["S", 0.6677, 0.5153, 0.9884], ["S", 0.6668, 0.5155, 0.1097], ["Mo", 0.0022, 0.349, 0.0485], ["S", 0.6681, 0.0162, 0.9857], ["S", 0.6664, 0.0152, 0.1075], ["O", 0.4091, 0.609, 0.5995], ["O", 0.0458, 0.4795, 0.576], ["O", 0.1422, 0.8982, 0.7432], ["O", 0.9098, 0.8697, 0.4884], ["O", 0.9224, 0.6165, 0.371], ["Sc", 0.9093, 0.7686, 0.4171], ["Ta", 0.5802, 0.5416, 0.4244], ["Sc", 0.8046, 0.4352, 0.4199], ["O", 0.7636, 0.7164, 0.5712], ["O", 0.0281, 0.3084, 0.7578], ["O", 0.1699, 0.7732, 0.3087], ["Sc", 0.8572, 0.2638, 0.7076], ["O", 0.6087, 0.404, 0.3924], ["O", 0.0025, 0.4273, 0.3852], ["O", 0.765, 0.9896, 0.8498], ["Sc", 0.8812, 0.2262, 0.8318], ["O", 0.1211, 0.2465, 0.3817], ["O", 0.8325, 0.3553, 0.7782], ["Sc", 0.0433, 0.53, 0.7645], ["O", 0.3969, 0.4904, 0.408], ["O", 0.2214, 0.2996, 0.6101], ["O", 0.2785, 0.1645, 0.7815], ["O", 0.9421, 0.1842, 0.5749], ["Sc", 0.6985, 0.8601, 0.4732], ["O", 0.4518, 0.0997, 0.7177], ["O", 0.2436, 0.0087, 0.6408], ["O", 0.7868, 0.7647, 0.7723], ["O", 0.3817, 0.6381, 0.8418], ["Ta", 0.7505, 0.9265, 0.7846], ["O", 0.5636, 0.5915, 0.4977], ["O", 0.7787, 0.5875, 0.4617], ["O", 0.2863, 0.396, 0.5114], ["O", 0.541, 0.5618, 0.7592], ["O", 0.8492, 0.5888, 0.8858], ["Ta", 0.3112, 0.9083, 0.5919], ["Sc", 0.7224, 0.6042, 0.7166], ["O", 0.895, 0.6706, 0.6728], ["O", 0.7486, 0.4251, 0.6099], ["O", 0.5973, 0.583, 0.6554], ["Sc", 0.7022, 0.5239, 0.5373], ["Ta", 0.3949, 0.6067, 0.7685], ["Sc", 0.5526, 0.9748, 0.7022], ["O", 0.5964, 0.3274, 0.4981], ["Ta", 0.9632, 0.8532, 0.5561], ["O", 0.4021, 0.2967, 0.6862], ["O", 0.0533, 0.9489, 0.3862], ["O", 0.165, 0.7811, 0.447], ["O", 0.9657, 0.0046, 0.7782], ["O", 0.9169, 0.4625, 0.4883], ["Ta", 0.0684, 0.5948, 0.3406], ["O", 0.6521, 0.4032, 0.7232], ["O", 0.146, 0.8678, 0.547], ["O", 0.4702, 0.3768, 0.5805], ["O", 0.2171, 0.582, 0.4757], ["O", 0.5962, 0.3827, 0.831], ["O", 0.7592, 0.2757, 0.8759], ["O", 0.2589, 0.1657, 0.4677], ["O", 0.0172, 0.4695, 0.8438], ["O", 0.6309, 0.8551, 0.3241], ["Sc", 0.3854, 0.6156, 0.5161], ["Sc", 0.1079, 0.6615, 0.515], ["O", 0.3131, 0.7669, 0.5495], ["O", 0.928, 0.6315, 0.7824], ["O", 0.9047, 0.1438, 0.6669], ["O", 0.4822, 0.7806, 0.4592], ["Ta", 0.9418, 0.5689, 0.6282], ["Ta", 0.5454, 0.1457, 0.5151], ["O", 0.3505, 0.1599, 0.3614], ["O", 0.0199, 0.2883, 0.469], ["Sc", 0.2586, 0.6429, 0.6569], ["O", 0.7174, 0.0154, 0.2194], ["Ta", 0.2859, 0.2395, 0.5383], ["Ta", 0.4061, 0.4471, 0.6391], ["Ta", 0.0403, 0.1282, 0.6291], ["O", 0.9323, 0.6498, 0.5576], ["Ta", 0.9853, 0.8282, 0.7873], ["Sc", 0.8926, 0.197, 0.3984], ["O", 0.6792, 0.1703, 0.6638], ["O", 0.2467, 0.6486, 0.7448], ["O", 0.7237, 0.2316, 0.405], ["O", 0.1315, 0.1459, 0.6994], ["Ta", 0.1948, 0.1301, 0.3976], ["Ta", 0.6972, 0.0307, 0.2927], ["O", 0.5185, 0.0277, 0.581], ["O", 0.935, 0.9296, 0.6229], ["O", 0.7044, 0.7281, 0.3998], ["O", 0.4011, 0.9224, 0.3688], ["Ta", 0.944, 0.3281, 0.5265], ["O", 0.6547, 0.9089, 0.6569], ["Ta", 0.1297, 0.22, 0.7826], ["O", 0.139, 0.7198, 0.6275], ["O", 0.3286, 0.5159, 0.6937], ["Sc", 0.586, 0.2887, 0.66], ["O", 0.1045, 0.0816, 0.5572], ["Ta", 0.3367, 0.7987, 0.4233], ["O", 0.5924, 0.1145, 0.3046], ["Ta", 0.2707, 0.0757, 0.7094], ["O", 0.993, 0.4756, 0.6844], ["O", 0.0327, 0.8491, 0.8581], ["O", 0.7893, 0.0165, 0.4308], ["O", 0.2501, 0.6378, 0.3749], ["O", 0.5502, 0.8113, 0.7614], ["O", 0.2981, 0.4028, 0.7894], ["O", 0.8687, 0.152, 0.319], ["Sc", 0.5224, 0.1394, 0.3762], ["Ta", 0.779, 0.427, 0.8388], ["Sc", 0.6312, 0.76, 0.6081], ["O", 0.055, 0.2109, 0.8477], ["O", 0.3743, 0.1143, 0.5511], ["O", 0.0126, 0.487, 0.278], ["Sc", 0.4696, 0.355, 0.7709], ["O", 0.7423, 0.1992, 0.5323], ["Sc", 0.7281, 0.0662, 0.5988], ["O", 0.4671, 0.0326, 0.4576], ["O", 0.3823, 0.8509, 0.6573], ["O", 0.75, 0.085, 0.7569], ["Sc", 0.1913, 0.4414, 0.4195], ["O", 0.6754, 0.9007, 0.5504], ["H", 0.2608, 0.8539, 0.3176], ["H", 0.6587, 0.8115, 0.3519], ["H", 0.7671, 0.977, 0.2007], ["H", 0.9662, 0.386, 0.2814], ["H", 0.7905, 0.5798, 0.9158], ["H", 0.0739, 0.513, 0.8745], ["H", 0.977, 0.7615, 0.8789], ["H", 0.3462, 0.5652, 0.868]]}, "structure_after_r2scan": {"lattice_angstrom": [[11.0, 0.0, 0.0], [-5.5, 9.526, 0.0], [0.0, 0.0, 25.396]], "sites_fractional": [["Mo", 0.1641, 0.7274, 0.0485], ["S", 0.8314, 0.3956, 0.9877], ["S", 0.8299, 0.3928, 0.1102], ["Mo", 0.3302, 0.0604, 0.0478], ["S", 0.9978, 0.7281, 0.9879], ["S", 0.9981, 0.7279, 0.1105], ["Mo", 0.1631, 0.2269, 0.0477], ["S", 0.8306, 0.8936, 0.9868], ["S", 0.8296, 0.8945, 0.1098], ["Mo", 0.3305, 0.5603, 0.0479], ["S", 0.996, 0.2274, 0.9863], ["S", 0.9965, 0.2263, 0.1095], ["Mo", 0.4966, 0.8938, 0.0474], ["S", 0.1631, 0.5603, 0.9866], ["S", 0.1644, 0.5603, 0.1097], ["Mo", 0.4961, 0.3929, 0.0479], ["S", 0.1627, 0.0597, 0.9864], ["S", 0.1646, 0.0616, 0.1096], ["Mo", 0.6633, 0.7276, 0.0483], ["S", 0.33, 0.3935, 0.9861], ["S", 0.3297, 0.3932, 0.1093], ["Mo", 0.8295, 0.0606, 0.0478], ["S", 0.4974, 0.7269, 0.9863], ["S", 0.4964, 0.7276, 0.1094], ["Mo", 0.6634, 0.2274, 0.0477], ["S", 0.3293, 0.8932, 0.9863], ["S", 0.3312, 0.8945, 0.1095], ["Mo", 0.8311, 0.561, 0.0492], ["S", 0.4969, 0.2271, 0.9861], ["S", 0.4966, 0.2267, 0.1093], ["Mo", 0.9973, 0.8944, 0.0487], ["S", 0.664, 0.5608, 0.9876], ["S", 0.6623, 0.5599, 0.1099], ["Mo", 0.9969, 0.3937, 0.0485], ["S", 0.6633, 0.0607, 0.9859], ["S", 0.662, 0.0607, 0.1085], ["O", 0.4242, 0.5912, 0.5954], ["O", 0.0679, 0.4712, 0.5785], ["O", 0.121, 0.8742, 0.7416], ["O", 0.9222, 0.8592, 0.4891], ["O", 0.9362, 0.6106, 0.3691], ["Sc", 0.9228, 0.7607, 0.4149], ["Ta", 0.595, 0.5318, 0.4239], ["Sc", 0.8213, 0.4283, 0.4191], ["O", 0.7767, 0.7049, 0.5707], ["O", 0.0062, 0.2858, 0.757], ["O", 0.1801, 0.7611, 0.3057], ["Sc", 0.825, 0.2438, 0.707], ["O", 0.6269, 0.3976, 0.3906], ["O", 0.0106, 0.4211, 0.3869], ["O", 0.7466, 0.9719, 0.8482], ["Sc", 0.8615, 0.2016, 0.8331], ["O", 0.1326, 0.238, 0.3857], ["O", 0.8123, 0.3292, 0.7817], ["Sc", 0.0263, 0.5028, 0.7654], ["O", 0.41, 0.4836, 0.4107], ["O", 0.2207, 0.2939, 0.6123], ["O", 0.2614, 0.1442, 0.7818], ["O", 0.9398, 0.1624, 0.5696], ["Sc", 0.709, 0.8461, 0.4732], ["O", 0.4265, 0.0554, 0.7296], ["O", 0.2591, 0.0007, 0.6416], ["O", 0.7656, 0.739, 0.7751], ["O", 0.4186, 0.6177, 0.8439], ["Ta", 0.7343, 0.9044, 0.7835], ["O", 0.5834, 0.5893, 0.4966], ["O", 0.7957, 0.5816, 0.4594], ["O", 0.3008, 0.3866, 0.513], ["O", 0.5194, 0.5266, 0.7509], ["O", 0.8396, 0.5731, 0.8885], ["Ta", 0.3216, 0.9065, 0.591], ["Sc", 0.7126, 0.5741, 0.7212], ["O", 0.8844, 0.6669, 0.6743], ["O", 0.7537, 0.4203, 0.6064], ["O", 0.6003, 0.5652, 0.6556], ["Sc", 0.7268, 0.5193, 0.535], ["Ta", 0.3825, 0.5879, 0.7703], ["Sc", 0.5382, 0.9493, 0.7014], ["O", 0.5941, 0.3231, 0.4976], ["Ta", 0.9744, 0.8473, 0.5568], ["O", 0.3897, 0.2747, 0.689], ["O", 0.0682, 0.9433, 0.3874], ["O", 0.1774, 0.7728, 0.4461], ["O", 0.9478, 0.9811, 0.777], ["O", 0.9224, 0.4553, 0.4919], ["Ta", 0.0794, 0.5847, 0.3388], ["O", 0.6425, 0.3721, 0.7186], ["O", 0.1608, 0.8617, 0.5458], ["O", 0.4684, 0.3557, 0.589], ["O", 0.232, 0.5765, 0.4753], ["O", 0.5898, 0.3735, 0.8302], ["O", 0.7432, 0.254, 0.8791], ["O", 0.2646, 0.1505, 0.4727], ["O", 0.9968, 0.4486, 0.8459], ["O", 0.6494, 0.8592, 0.3229], ["Sc", 0.4032, 0.6042, 0.5135], ["Sc", 0.1161, 0.6517, 0.5135], ["O", 0.305, 0.7345, 0.557], ["O", 0.9034, 0.6054, 0.7816], ["O", 0.9, 0.1523, 0.6614], ["O", 0.4938, 0.777, 0.4585], ["Ta", 0.9411, 0.569, 0.6332], ["Ta", 0.5551, 0.1412, 0.5115], ["O", 0.3636, 0.1567, 0.365], ["O", 0.031, 0.2879, 0.4706], ["Sc", 0.2617, 0.6243, 0.628], ["O", 0.7435, 0.0257, 0.2177], ["Ta", 0.2961, 0.2325, 0.5432], ["Ta", 0.4047, 0.4374, 0.647], ["Ta", 0.0359, 0.1208, 0.6297], ["O", 0.9476, 0.6451, 0.5587], ["Ta", 0.9664, 0.8049, 0.7868], ["Sc", 0.9037, 0.1882, 0.401], ["O", 0.6492, 0.1457, 0.6597], ["O", 0.2295, 0.6185, 0.7655], ["O", 0.7316, 0.2199, 0.4109], ["O", 0.116, 0.125, 0.6995], ["Ta", 0.2079, 0.1231, 0.4019], ["Ta", 0.7168, 0.0339, 0.2912], ["O", 0.519, 0.9989, 0.5697], ["O", 0.9283, 0.9217, 0.6218], ["O", 0.7161, 0.7187, 0.399], ["O", 0.4129, 0.9146, 0.3659], ["Ta", 0.955, 0.3213, 0.5293], ["O", 0.6551, 0.8968, 0.6561], ["Ta", 0.1108, 0.1999, 0.7805], ["O", 0.1336, 0.7085, 0.6326], ["O", 0.3192, 0.5244, 0.6886], ["Sc", 0.5797, 0.2858, 0.6487], ["O", 0.1152, 0.0705, 0.5625], ["Ta", 0.3495, 0.7933, 0.4214], ["O", 0.6115, 0.1161, 0.3049], ["Ta", 0.2625, 0.0513, 0.7128], ["O", 0.9597, 0.4541, 0.6874], ["O", 0.0202, 0.8273, 0.8568], ["O", 0.8049, 0.0068, 0.432], ["O", 0.2599, 0.6289, 0.3737], ["O", 0.536, 0.7889, 0.7588], ["O", 0.28, 0.3815, 0.7857], ["O", 0.8844, 0.1545, 0.3203], ["Sc", 0.5345, 0.1333, 0.3758], ["Ta", 0.7683, 0.408, 0.8421], ["Sc", 0.6468, 0.748, 0.6098], ["O", 0.0377, 0.1884, 0.8463], ["O", 0.3927, 0.1126, 0.5543], ["O", 0.0199, 0.4673, 0.2789], ["Sc", 0.4558, 0.3288, 0.7705], ["O", 0.7477, 0.1987, 0.5342], ["Sc", 0.7244, 0.0495, 0.5968], ["O", 0.468, 0.0243, 0.4553], ["O", 0.3822, 0.8349, 0.6522], ["O", 0.7354, 0.061, 0.7532], ["Sc", 0.2025, 0.4362, 0.419], ["O", 0.6819, 0.8822, 0.5502], ["H", 0.2711, 0.8417, 0.3147], ["H", 0.6755, 0.814, 0.3504], ["H", 0.7864, 0.9821, 0.1981], ["H", 0.9752, 0.3666, 0.2845], ["H", 0.7705, 0.573, 0.9125], ["H", 0.061, 0.4956, 0.8745], ["H", 0.9639, 0.7399, 0.8781], ["H", 0.3937, 0.5521, 0.8724]]}, "definitions": "The barrier for holes is the channel's valence edge less the insulator's, and that for electrons is the insulator's conduction edge less the channel's. By our own rule, the glass's valence edge passes over one filled level for every 20 anions, which in oxides usually puts it 0.2 to 0.7 eV under the highest, and with nitrogen can put it further. Its conduction edge passes over up to as many empty levels that are spread over fewer than ten atoms.", "run_times": ["r²SCAN and HSE06 on the channel in our DFT code, 2 runs (3 to 12 atoms): 8 to 30 s each on 16 vCPUs (AMD EPYC, Intel Xeon).", "melt, quench and vibrations of the glass with PET-MAD, 6 runs (102 atoms): 1,487 to 1,581 s each on 4 vCPUs (AMD EPYC).", "r²SCAN relaxation of the glass in our DFT code, 6 runs (102 atoms): 207 to 460 s each on 16 vCPUs (AMD EPYC).", "levels of the glass in our DFT code, once with HSE06 and twice with dielectric-dependent PBE0, 6 runs (102 atoms): 228 to 411 s each on 16 vCPUs (AMD EPYC).", "melt and quench of the film with PET-MAD, 16 runs (126 atoms): 1,460 to 3,200 s each on 4 vCPUs (AMD EPYC).", "relaxation of the sheet on the film with PET-MAD and D3, 16 runs (162 atoms): 313 to 910 s each on 4 vCPUs (AMD EPYC).", "r²SCAN+rVV10 relaxation of the stack in our DFT code, 15 runs (162 atoms): 59 to 222 s each on 16 vCPUs (AMD EPYC, Intel Xeon).", "r²SCAN+rVV10 relaxation of the stack in our DFT code, with no result as it stopped with an error, 2 runs: 212 to 232 s each on 16 vCPUs (Intel Xeon)."]}